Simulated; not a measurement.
{"formula": "As4Te3", "space_group": "R-3m", "property": "orbital make-up of the electronic states", "method": {"name": "r²SCAN+rVV10, with Löwdin's projections of the states", "program": "our DFT code", "known_error": "In our tests on 61 crystals, our DFT code and VASP agreed within 0.05 eV on a centre and 1 point on a share nine times in ten, but another choice of orbitals often changes a share by 10 to 60% of itself, and typically moves a centre by 0.1 eV, or by 0.3 for an early metal's d and 0.7 for a metal's p."}, "notes": ["Our DFT code projects the states on free atoms' orbitals, made orthogonal by Löwdin's method, and our own script averages over energy, so counts and shares are approximate.", "A shell's centre is the mean energy of the middle 80% of its filled states, over all its element's atoms, and its marks are the means around their 10% and 90% points. Its count includes its share of the bonds, so a formally empty shell has one too.", "Energies are from the Fermi level, and states are counted down to −17 eV. A shell may have gaps between its marks, so its centre is a mean and needn't be a level. Weight in a distant band can pull a mark far out, and the centre too.", "Densities of states are of both spins, and are converged to about 5%, except beside narrow peaks and in dips. Those at the Fermi level are averaged over about 0.1 eV, so beside a steep edge they take in its tail.", "The rest of the states lies in shells that aren't named, such as most elements' outer s, or in no orbital, as between the atoms.", "These states are calculated without spin–orbit coupling, which would split Te 5p."], "caution": "The crystal's structure or ground state is in some doubt; see the notes after the results.", "values": {"filled_shells": {"As 4s": {"electrons_per_atom": 1.9, "centre_eV": -11.18, "lower_mark_eV": -14.0, "upper_mark_eV": -4.3}, "As 4p": {"electrons_per_atom": 3.1, "centre_eV": -4.25, "lower_mark_eV": -9.5, "upper_mark_eV": -1.8}, "Te 5s": {"electrons_per_atom": 1.9, "centre_eV": -11.72, "lower_mark_eV": -14.0, "upper_mark_eV": -6.9}, "Te 5p": {"electrons_per_atom": 4.0, "centre_eV": -3.43, "lower_mark_eV": -7.6, "upper_mark_eV": -1.1}}, "states_at_the_fermi_level_per_eV_per_atom": 0.05, "mean_states_per_eV_per_atom_in_ranges_from_the_fermi_level": {"−1.5 to 0 eV": 0.37, "−0.3 to 0 eV": 0.053, "0 to 0.3 eV": 0.19, "0 to 1.5 eV": 0.59}, "shares_at_the_fermi_level_percent": {"As 4p": 60, "Te 5p": 26, "As 4s": 6, "Te 5s": 5, "the rest": 3}, "states_at_the_fermi_level_per_eV_per_atom_of_its_element": {"As 4s": 0.005, "As 4p": 0.053, "Te 5s": 0.006, "Te 5p": 0.03}}, "structure": {"cell": {"a": 3.988, "c": 39.202}, "sites": [["As", "6c", 0, 0, 0.151], ["As", "6c", 0, 0, 0.2855], ["Te", "3a", 0, 0, 0], ["Te", "6c", 0, 0, 0.4223]], "relaxed_in": "r²SCAN+rVV10", "starting_structure": "a calculated one from the Alexandria database"}, "ground_state": {"method": "r²SCAN+rVV10", "program": "our DFT code", "energy_above_hull_meV_per_atom": 51, "magnetic_order": "none"}, "notes_on_the_results": {"notes": ["Within 1.5 eV of the Fermi level the density of states, per eV and atom and averaged over about 0.1 eV, is highest (0.80) at +1.05 eV. Within 1.5 eV of the Fermi level it is lowest (0.027) at −0.10 eV.", "The remaining notes are on the crystal's structure and ground state.", "Another structure of this formula, one built by analogy with a form of Sb₄Te₃, in space group R-3m too but with its atoms arranged differently, lies 8 meV per atom below the crystal."]}, "run_times": {"this_property": ["Our DFT code, r²SCAN+rVV10 single point with density of states (7 atoms, 10×10×10 k-mesh, 19×19×19 k-mesh for the density of states): 34 s on 16 vCPUs (AMD EPYC)."]}}